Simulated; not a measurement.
{"fragment": "MeCpH", "formula": "C6H8", "abbreviations": {"MeCpH": "1-methylcyclopentadiene, C6H8"}, "face": "Ir(211)", "about": "Part of a network of reactions for the thermal atomic layer deposition of Ir on itself. The slab was cut from the crystal at rev-vdW-DF2's lattice (a = 3.859 Å), and is 8.5 Å thick, with its lowest 50% of atoms held. It has (111) terraces three atoms wide, between (100) steps. In rev-vdW-DF2's tests of this slab with Cl, CO and an adatom, a finer k-mesh than the energies' moved an energy of adsorption by up to 0.008 eV (0.4%), a wider cell (where the site was the same) by 0.009 eV (0.5%), and more held layers by 0.02 eV (1.2%), where the percentages are of those energies' mean size.", "method": "Plane-wave PAW DFT. rev-vdW-DF2 made the structures and vibrations, from starts that learned potentials proposed, and r²SCAN+rVV10, optB88-vdW and RPBE are single points on those structures. optB88-vdW is close kin to rev-vdW-DF2, so their agreement shows little, and RPBE has no dispersion, so it binds large fragments too weakly. A star marks what is adsorbed. Each fragment is alone in its cell on a clean face, where a film that grows is crowded and rough. Energies are electronic, with no zero-point energy unless they say so. The slab is Ir72, with its lowest 36 atoms held, in a cell of 1.09 nm² by 25 Å, with a dipole correction. Its k-mesh is 2×2 shifted for structures and 3×3 shifted for energies, which are extrapolated from a Gaussian smearing of 0.2 eV. Each energy had a search for lower electronic states. rev-vdW-DF2's also tested for a magnet, and the other methods have spin only where it found one. Free molecules and solids were relaxed in rev-vdW-DF2 too, in cells and meshes of their own, and each method has one cutoff for them and the slab. Atoms count as bonded within 1.22 times the sum of their covalent radii plus 0.1 Å, and hollows of different stacking aren't told apart. Wavenumbers are with the slab held still, so by the reduced mass the stretch of a bond to one of its atoms is too low, by up to about half where that atom is much the lighter.", "search": "The learned potential PET-MAD relaxed 112 starts, which were made by docking it at random sites. It then tried 96 changes to the lowest. Another learned potential relaxed 144 more starts. DFT relaxed 2 of the proposed structures.", "known_errors": ["Against 9 binding energies of H, O and small molecules on Ru, Rh and Ir, derived from measurements, the mean absolute error was 0.33 eV (29% of the mean size) in rev-vdW-DF2, 0.49 (43%) in r²SCAN+rVV10, 0.33 (29%) in optB88-vdW and 0.29 (25%) in RPBE. In rev-vdW-DF2, all of them were too strong. RPBE's error is mostly that of NH₃ and two alkanes, which it binds too weakly or not at all. In rev-vdW-DF2, 7 differences between them of over 0.2 eV (0.61 on average) were 25% off, and 100% had the right sign. So rev-vdW-DF2 missed our pass mark (0.2 eV and 25%, with differences under 50% off and 85% right in sign). Trends between faces are barely tested. No measured case had a halogen, a precursor or a large ligand, or was on Mo or a compound.", "A random 75 early fragments were searched again, about three times as hard and from another seed. In rev-vdW-DF2 that found a state over 0.1 eV lower (3% of a mean formation energy) in 6 of them, by at most 0.8 eV. The larger ones among them had had about 50 to 65 starts on PET-MAD, where later ones have 112."], "first_starts_that_became_something_else_on_PET-MAD": {"cyclo[C(CH3)CCHCHCH2]* + H*": 6, "cyclo[C(CH3)CH2CCHCH]* + H*": 5, "cyclo[C(CH3)CH2CHCCH]* + H*": 3, "[CH3][C]12[CH2][CH]13[CH][CH]23*": 1, "others": 1}, "adsorption_energy_eV": {"reaction": "MeCpH(g) → MeCpH*", "rev-vdW-DF2": -3.4, "r²SCAN+rVV10": -3.85, "optB88-vdW": -3.3, "RPBE": -1.94, "range": "1.91 eV, 61% of their mean size (0.55 eV without RPBE)", "signs": "agree"}, "formation_energy_eV": {"reaction": "6 CH4(g) → MeCpH* + 8 H2(g)", "rev-vdW-DF2": 3.07, "r²SCAN+rVV10": 3.46, "optB88-vdW": 3.15, "RPBE": 5.19, "range": "2.12 eV, 57% of their mean size (0.39 eV without RPBE)", "signs": "agree"}, "desorption": {"about": "Whole, by detailed balance with an ideal gas, assuming that every collision sticks with no barrier, on 15 sites a nm². It may react sooner. The adsorbate's atoms vibrate harmonically on a rigid slab, with imaginary modes and those under 50 cm⁻¹ raised to that, which understates the entropy of what is loosely bound.", "°C": [200, 300, 400], "rev-vdW-DF2_zero_point_change_on_adsorbing_eV": 0.04, "free_energy_of_adsorption_at_10_Pa_eV": {"rev-vdW-DF2": [-1.93, -1.63, -1.34], "r²SCAN+rVV10": [-2.39, -2.09, -1.79], "optB88-vdW": [-1.83, -1.53, -1.24], "RPBE": [-0.47, -0.17, 0.13]}, "log10_rate_constant_per_s": {"rev-vdW-DF2": [-16.6, -10.5, -6.1], "r²SCAN+rVV10": [-21.5, -14.4, -9.5], "optB88-vdW": [-15.5, -9.6, -5.4], "RPBE": [-1.0, 2.4, 4.8], "range": [20.5, 16.8, 14.3], "range_without_RPBE": [6.0, 4.8, 4.1]}}, "in_rev-vdW-DF2": {"bonded": "C to 1 Ir (×4)", "bonds_to_the_slab_Å": {"C5–Ir(s)": [2.17], "C6–Ir(s)": [2.17], "C8–Ir(s)": [2.19], "C10–Ir(s)": [2.15]}, "own_bonds_Å": {"C1–C5": 1.5, "C5–C6": 1.44, "C6–C8": 1.48, "C8–C10": 1.44, "C5–C12": 1.53, "C10–C12": 1.52}, "bader_charge_e": -0.03, "bader_charges_e": {"C1": 0.03, "C5": -0.07, "C6": -0.1, "C8": -0.09, "C10": -0.09, "C12": 0.04}, "work_function_eV": {"clean": 5.53, "with_it": 4.62}, "d_band_centre_of_the_bonded_atoms_when_clean_eV": -1.9, "largest_move_of_a_slab_atom_Å": 0.08, "wavenumbers_cm-1": "71 108 123 206 227 275 324 372 412 461 576 595 737 794 814 836 889 897 930 946 974 1007 1043 1114 1130 1197 1237 1285 1319 1351 1377 1394 1407 1428 2860 2885 2924 2937 2989 3071 3078 3096", "poses_and_their_eV_above_it_on_the_structures_mesh": [["C to 1 Ir (×4)", 0.0], ["C to 1 Ir (×4)", 0.02]], "structure_Å": "C1 0.00 0.00 2.61; H2 0.34 0.92 2.10; H3 -1.10 -0.07 2.50; H4 0.23 0.10 3.69; C5 0.69 -1.21 2.04; C6 0.17 -2.55 2.11; H7 -0.81 -2.82 2.51; C8 1.30 -3.51 2.10; H9 1.21 -4.53 2.49; C10 2.53 -2.77 2.03; H11 3.48 -3.15 2.41; C12 2.21 -1.29 2.18; H13 2.75 -0.63 1.48; H14 2.49 -0.96 3.20; Ir(s) 0.00 -1.81 0.07; Ir(s) 2.13 -3.56 0.07"}, "run_times": ["a search for a fragment's poses with the learned potential PET-MAD (86 atoms): 811 s on 16 vCPUs (Intel Xeon).", "relaxations with a learned potential, and not DFT (86 atoms): 25 s on one shared H100.", "rev-vdW-DF2 relaxation of a slab, 3 runs (72 to 86 atoms): 37 to 444 s each on 16 vCPUs (AMD EPYC, Intel Xeon).", "rev-vdW-DF2 single point on a slab, with a search for lower electronic states, 3 runs (72 to 86 atoms): 23 to 785 s each on 16 vCPUs (AMD EPYC, Intel Xeon).", "r²SCAN+rVV10 single point on a slab, with a search for lower electronic states, 2 runs (72 to 86 atoms): 120 to 393 s each on 16 vCPUs (AMD EPYC, Intel Xeon).", "optB88-vdW single point on a slab, with a search for lower electronic states, 2 runs (72 to 86 atoms): 48 to 93 s each on 16 vCPUs (AMD EPYC, Intel Xeon).", "RPBE single point on a slab, with a search for lower electronic states, 2 runs (72 to 86 atoms): 37 to 55 s each on 16 vCPUs (AMD EPYC).", "rev-vdW-DF2 force constants of an adsorbate by finite differences in the DFT code, 3 runs (86 atoms): 548 to 1,274 s each on 16 vCPUs (AMD EPYC, Intel Xeon)."]}